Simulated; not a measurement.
{"formula": "Ra2NiBr6", "space_group": "P2_1/c", "property": "relaxed structure and formation energy", "method": {"name": "r²SCAN+U+rVV10 (U = 2.4 eV on Ni)", "program": "dft", "known_error": "On oxides and halides with a U in our tests, it missed measured formation enthalpies by 0.03 eV per atom and volumes by 2% on average."}, "notes": ["DFT took every step of the relaxation. No distortion of lower symmetry was looked for, except any that an order of spins or orbitals brings, so the crystal may be unstable against one.", "The values with spin–orbit coupling rest on a further run, with no atom moved and the spins started along c. All the others leave it out.", "The hull is built from a list of measured and predicted phases of these elements, in the same method. Most of those were relaxed by a learned potential and then loosely by DFT, which in a few left the potential's cell as it was.", "The energies of the metals with a U, and of O₂, F₂ and Cl₂, each have a shift that is fitted to measured formation enthalpies.", "A label such as Br1 counts that element's sites, in the structure's order.", "The formation energy is relative to bcc Ra, Ni's fitted energy and solid Br₂.", "Our list of phases has no other structure of this formula, so none was compared.", "Nearly all the compounds of Ra from which the hull is built are copies of like elements' compounds, so a missing competing phase is likelier than usual.", "Radium has no stable isotope, so this crystal is radioactive.", "In our tests on five chlorides and bromides, the gap in r²SCAN with a U was up to 1.5 eV too narrow.", "r²SCAN+U+rVV10 can choose the wrong magnetic order, or give one to a crystal that really has none."], "caution": "Some of these results are doubtful; see the notes after them.", "structure": {"cell": {"a": 7.272, "b": 7.321, "c": 12.644, "beta": 124.94}, "sites": [["Ra", "4e", 0.2615, 0.044, 0.7506], ["Ni", "2a", 0, 0, 0], ["Br", "4e", 0.1973, -0.0065, 0.2441], ["Br", "4e", 0.2339, 0.7224, 0.0221], ["Br", "4e", 0.3023, 0.2121, 0.0259]], "relaxed_in": "r²SCAN+U+rVV10 (U = 2.4 eV on Ni)", "before_relaxation": {"source": "a guess, made by putting other elements into a known structure and scaling its cell", "space_group": "P2_1/c", "cell": {"a": 6.962, "b": 7.875, "c": 12.098, "beta": 124.33}, "sites": [["Ra", "4e", 0.2846, 0.1096, 0.7457], ["Ni", "2a", 0, 0, 0], ["Br", "4e", 0.1231, 0.0315, 0.2483], ["Br", "4e", 0.2214, 0.6945, 0.059], ["Br", "4e", 0.3794, 0.1673, 0.0612]]}}, "values": {"formation_energy_eV_per_atom": -1.883, "energy_above_hull_meV_per_atom": 13, "band_gap_eV": 2.69, "gap_is_direct": false, "least_direct_gap_eV": 2.77, "density_g_per_cm3": 5.96, "volume_Å3_per_atom": 30.65, "magnetic_order": "antiferromagnetic", "kind_of_order_is_decided_in_this_method": true, "net_moment_μB_per_formula_unit": 0.0, "formation_energy_with_spin_orbit_eV_per_atom": -1.877, "band_gap_with_spin_orbit_eV": 2.67, "dimensions_of_bonding": 3, "is_polar": false, "nearest_neighbours_Å": {"Ni–Br": 2.55, "Ra–Br": 3.36}, "neighbours": {"Ra": "10 Br at 3.36 to 3.96 Å [2 more Br at 4.26 to 4.30 Å]", "Ni": "6 Br (4 at 2.55 and 2 at 2.56 Å) [NiBr₆ octahedron]", "Br1": "1 Ni at 2.55 Å and 4 Ra (2 at 3.39 to 3.41 and 2 at 3.91 to 3.96 Å)", "Br2": "1 Ni at 2.56 Å and 3 Ra (1 at 3.40, 1 at 3.51 and 1 at 3.54 Å)", "Br3": "1 Ni at 2.55 Å and 3 Ra (1 at 3.36, 1 at 3.51 and 1 at 3.54 Å)"}, "lowest_mixture_of_other_formulas": [{"formula": "RaBr2", "space_group": "Pnma", "share_of_atoms": 0.667, "formation_energy_eV_per_atom": -2.511, "structure_is_by_analogy": true}, {"formula": "NiBr2", "space_group": "R-3m", "share_of_atoms": 0.333, "formation_energy_eV_per_atom": -0.666, "structure_is_from": "the Materials Project"}], "energy_above_that_mixture_meV_per_atom": 13}, "notes_on_the_results": {"notes": ["The crystal's relaxation moved far from the starting structure.", "Through its 10 Br, Ra shares faces with 2 Ra and 2 Ni, edges with 4 Ra and 2 Ni, and corners with 8 Ra. Through its 6 Br, Ni shares faces with 4 Ra, and edges with 4 Ra.", "Occupations of the d shells' natural orbitals, out of 1 for each spin, with U = 2.4 eV on Ni: Ni, majority 1.00 × 5 and minority 1.00 × 3, 0.21, 0.20.", "The band gap is indirect, from Γ to the zone-boundary point k = (0.5, 0.5, 0). The least direct gap lies at the zone-boundary point k = (0, 0, 0.5). Here k is in the reciprocal axes of the conventional cell."]}, "run_times": {"relaxation_and_ground_state": ["r²SCAN+U+rVV10 single point, 19 runs (spin-polarised): from 9 s (18 atoms, 12 k-points, light settings) to 1.7 min (18 atoms, 24 k-points) on 16 vCPUs, summing to 13 min.", "r²SCAN+U+rVV10 single point, 3 runs (18 atoms, light settings): from 37 s (12 k-points) to 76 s (16 k-points, spin-polarised) on 4 vCPUs (Intel Xeon), summing to 2.8 min.", "r²SCAN+U+rVV10 relaxation, 2 runs (18 atoms, 24 k-points, spin-polarised): 1.9 min (2 steps) and 4.0 min (14 steps) on 16 vCPUs.", "r²SCAN+U+rVV10 single point with band energies, 3 runs (18 atoms, spin-polarised): from 74 s (12 k-points, bands at 14 k-points) to 2.3 min (72 k-points, bands at 51 k-points) on 16 vCPUs (Intel Xeon), summing to 5.9 min.", "r²SCAN+U+rVV10+SOC single point with band energies (18 atoms, 12 k-points, bands at 14 k-points): 5.1 min on 16 vCPUs (Intel Xeon).", "Together these used 8.0 vCPU-hours."]}}